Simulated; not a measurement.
{"formula": "Mg2Pd5Zn5", "space_group": "C2/m", "property": "relaxed structure and formation energy", "method": {"name": "r²SCAN", "program": "dft", "known_error": "On alloys and other crystals with few anions or none in our tests, it missed measured formation enthalpies by 0.05 eV per atom and volumes by 1.5% on average. Its competing phases and elements may have used any of our builds. Put on one zero, their energies agreed within 0.13 meV per atom in nine of ten, but about one magnetic run in fifty ended in another state."}, "notes": ["DFT took every step of the relaxation. No distortion of lower symmetry was looked for, except any that an order of spins or orbitals brings, so the crystal may be unstable against one.", "The hull is built from a list of measured and predicted phases of these elements, in the same method. Most of those were relaxed by a learned potential and then loosely by DFT, which in a few left the potential's cell as it was.", "In our tests the cohesive energies of 22 transition metals missed by 0.4 eV per atom on average, and a compound carries its elements' errors in proportion.", "The states at the Fermi level are averaged over about 0.1 eV.", "A label such as Pd1 counts that element's sites, in the structure's order.", "The formation energy is relative to hcp Mg, fcc Pd (ferromagnetic in r²SCAN, unlike the real metal; the moments lower that metal by about 10 meV per Pd atom) and hcp Zn.", "Our list of phases has no other structure of this formula, so none was compared."], "caution": "Some of these results are doubtful; see the notes after them.", "values": {"formation_energy_eV_per_atom": -0.502, "energy_above_hull_meV_per_atom": 73, "cohesive_energy_eV_per_atom": 3.11, "band_gap_eV": 0.0, "states_at_fermi_level_per_eV_per_atom": 0.27, "unenhanced_sommerfeld_coefficient_mJ_per_K2_per_mol_of_atoms": 0.65, "density_g_per_cm3": 8.5, "volume_Å3_per_atom": 14.77, "magnetic_order": "none", "dimensions_of_bonding": 3, "is_polar": false, "nearest_neighbours_Å": {"Pd–Zn": 2.57, "Mg–Pd": 2.64}, "neighbours": {"Mg": "5 Pd (2 at 2.64, 2 at 2.69 and 1 at 2.90 Å), 4 Zn (2 at 2.83, 1 at 2.86 and 1 at 2.90 Å) and 2 Mg at 2.86 Å", "Pd1": "6 Zn (4 at 2.63 and 2 at 3.16 Å), 4 Mg at 2.64 Å and 2 Pd at 3.01 Å", "Pd2": "6 Zn (2 at 2.67, 2 at 2.70 and 2 at 2.71 Å), 3 Mg (2 at 2.69 and 1 at 2.90 Å) and 3 Pd (1 at 2.90, 1 at 2.97 and 1 at 3.01 Å)", "Pd3": "7 Zn at 2.57 to 2.65 Å and 4 Pd (1 at 2.90, 2 at 2.91 and 1 at 2.97 Å)", "Zn1": "8 Pd (4 at 2.62 and 4 at 2.71 Å) and 4 Zn (2 at 2.84 and 2 at 2.92 Å)", "Zn2": "6 Pd (5 at 2.60 to 2.67 and 1 at 3.16 Å), 3 Zn (2 at 2.79 and 1 at 2.92 Å) and 2 Mg at 2.83 Å", "Zn3": "6 Pd (2 at 2.57, 2 at 2.63 and 2 at 2.70 Å), 3 Zn (2 at 2.79 and 1 at 2.84 Å) and 2 Mg at 2.86 and 2.90 Å"}, "lowest_mixture_of_other_formulas": [{"formula": "MgPd4Zn3", "space_group": "P4/mmm", "share_of_atoms": 0.667, "formation_energy_eV_per_atom": -0.634, "structure_is_from": "Alexandria"}, {"formula": "Mg2PdZn3", "space_group": "R-3m", "share_of_atoms": 0.25, "formation_energy_eV_per_atom": -0.409, "structure_is_from": "Alexandria"}, {"formula": "PdZn", "space_group": "P4/mmm", "share_of_atoms": 0.083, "formation_energy_eV_per_atom": -0.596, "structure_is_from": "the Materials Project"}], "energy_above_that_mixture_meV_per_atom": 73}, "structure": {"cell": {"a": 12.786, "b": 3.337, "c": 9.209, "beta": 115.57}, "sites": [["Mg", "4i", 0.3379, 0, 0.9917], ["Pd", "2a", 0, 0, 0], ["Pd", "4i", 0.0973, 0, 0.7551], ["Pd", "4i", 0.1513, 0, 0.4797], ["Zn", "2d", 0, 0.5, 0.5], ["Zn", "4i", 0.2531, 0, 0.2827], ["Zn", "4i", 0.4316, 0, 0.7551]], "relaxed_in": "r²SCAN", "before_relaxation": {"source": "a calculated one from the Alexandria database", "space_group": "C2/m", "cell": {"a": 13.062, "b": 3.293, "c": 9.432, "beta": 115.16}, "sites": [["Mg", "4i", 0.337, 0, 0.9885], ["Pd", "2a", 0, 0, 0], ["Pd", "4i", 0.1003, 0, 0.7584], ["Pd", "4i", 0.1501, 0, 0.4774], ["Zn", "2d", 0, 0.5, 0.5], ["Zn", "4i", 0.2527, 0, 0.2854], ["Zn", "4i", 0.4345, 0, 0.7574]]}}, "notes_on_the_results": {"notes": ["Started from a learned potential's guess instead, DFT relaxes the crystal into another form, which isn't clearly lower.", "No lower state came from starting with parallel spins."]}, "run_times": {"relaxation_and_ground_state": ["The learned potential PET-MAD, first guess at the structure, which DFT may not use (12 atoms): 12 s on 4 vCPUs (AMD EPYC).", "r²SCAN single point, 4 runs (12 atoms): from 20 s to 28 s (both of those: 225 k-points, light settings) on 4 vCPUs (Intel Xeon), summing to 94 s.", "r²SCAN single point, 6 runs (12 atoms): from 6 s (225 k-points, spin-polarised, light settings) to 11 s (500 k-points) on 16 vCPUs (AMD EPYC), summing to 50 s.", "r²SCAN relaxation, 4 runs (12 atoms): from 11 s (96 k-points, 8 steps) to 17 s (500 k-points, 5 steps) on 16 vCPUs (AMD EPYC), summing to 51 s.", "r²SCAN single point with band energies (12 atoms, 288 k-points, bands at 341 k-points): 20 s on 16 vCPUs (Intel Xeon).", "Together these used 39 vCPU-minutes."]}}